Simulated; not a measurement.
{"formula": "Ge3SiO8", "space_group": "P3_221", "property": "vacancy", "of": {"defect": "O vacancy", "site": ["O", "6c", 0.1476, 0.4494, 0.4339], "charge": 0}, "method": {"name": "r²SCAN supercell, relaxed in a fixed cell", "program": "dft", "known_error": "In 25 pure metals the vacancy's energy was 0.3 eV from the measured one on average and up to 1.1 eV off, and O's in twelve oxides 0.8 eV and up to 1.9; no alloy or metallic compound was checked, and of magnetic compounds only two oxides, whose O vacancies were 0.3 and 0.9 eV too high."}, "notes": ["It is in a supercell of 108 atoms that repeats every 11.4 Å.", "In the compound the chemical potential of O is at most its element's, and wherever it is lower, the vacancy costs less by as much.", "Only the neutral defect was calculated, though in a crystal with a gap a charged one may cost less.", "An element's sites are numbered in the order in which the structure lists them.", "The remaining notes are on the crystal's structure and ground state.", "The gap in r²SCAN is typically 20 to 30% too narrow, by our tests."], "structure": {"cell": {"a": 9.944, "c": 5.6}, "sites": [["Ge", "3a", 0.2703, 0, "2/3"], ["Ge", "6c", 0.2274, 0.73, 0.0142], ["Si", "3a", 0.7774, 0, "2/3"], ["O", "6c", 0.0523, 0.7101, 0.109], ["O", "6c", 0.0579, 0.1987, 0.0944], ["O", "6c", 0.1476, 0.4494, 0.4339], ["O", "6c", 0.1943, 0.5485, 0.9233]], "relaxed_in": "r²SCAN", "starting_structure": "an ordered model of a disordered alloy, made by putting other elements into a structure from the Materials Project or the Crystallography Open Database and relaxing it with the learned potential PET-OMat"}, "values": {"formation_energy_with_its_atom_put_in_its_element_eV": 3.33, "the_same_with_no_atom_moved_eV": 4.37, "element_as": "O₂ molecules", "change_of_net_moment_muB": 0.0}, "ground_state": {"method": "r²SCAN", "program": "dft", "energy_above_hull_meV_per_atom": 51, "magnetic_order": "none"}, "notes_on_the_results": {"notes": ["Of the sites that DFT relaxed, the cheapest is O3.", "Relaxing moves the nearest atoms: 2 Ge by 0.21 to 0.36 Å inwards. The only distance that shortens by 0.4 Å or more, to under 3.6 Å, is Ge–Ge, from 3.17 to 2.52 Å.", "The crystal's gap in r²SCAN is 4.61 eV, and the vacancy leaves 2.0 electrons in it, about 0.3 eV above the valence band.", "A learned potential (PET-OMat) gave DFT its first guesses, and found no other low minimum by pushing the atoms around this vacancy. From the undistorted crystal, DFT reached the same energy. Also relaxed: O4, 0.03 eV higher (its largest move is O's 0.38 Å, its shortest new contact is Ge–Ge at 2.53 Å and its highest filled level lies about 0.4 eV above the valence band); O1, 0.93 eV higher (its largest move is O's 0.45 Å, its shortest new contact is Ge–Si at 2.48 Å and its highest filled level lies about 0.5 eV above the valence band). A further site was relaxed only with that potential, which puts O2 higher, though it can misrank them."]}, "run_times": {"this_property": ["The learned potential PET-OMat, relaxations of a supercell with a vacancy (107 atoms, 4 defect positions): 3.5 min on 16 vCPUs (AMD EPYC).", "r²SCAN relaxation in a fixed cell, 7 runs (2×2×2 k-mesh): from 48 s (107 atoms, 5 steps) to 68 s (108 atoms, 6 steps) on 16 vCPUs (AMD EPYC), summing to 7.1 min.", "r²SCAN single point, 18 runs: from 21 s (36 atoms, 81 k-points) to 1.9 min (107 atoms, 3×3×3 k-mesh) on 16 vCPUs (AMD EPYC), summing to 20 min.", "r²SCAN single point (36 atoms, 24 k-points): 40 s on 4 vCPUs (AMD EPYC).", "Together these used 8.2 vCPU-hours.", "Its runs, timed or not, include those on the perfect crystal, but not any shared ones behind its element's energy."]}}